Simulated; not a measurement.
{"material": "amorphous SnTiO₄ on GaN", "family": "amorphous insulators on GaN and silicon carbide", "design": {"channel": "GaN", "host": "Ti", "guest": "Sn", "share": 0.5, "nitrogen": 0}, "what": "one periodic stack of amorphous SnTiO₄ and GaN(0001), with two interfaces", "formula": "Ga120Sn19Ti19H18N120O85", "method": "Quenched from the melt with the learned potential PET-MAD, and partly relaxed in r²SCAN with the channel's inner planes held. The barriers use this stack's line-up, HSE06 edges for the channel, and dielectric-dependent PBE0 edges for the vibrating glass. The channel is two mirrored halves, whose backs are capped with hydrogen and face each other across a gap.", "check_against_measurements": {"summary": "Barriers for holes were compared with 18 photoemission values from three groups, mostly of simple oxides on GaN. A change of insulator within one group's values was 0.63 eV off, against 1.03 eV for predicting no change, but among the metal oxides alone it was hardly better than predicting no change. Barriers for electrons failed the same check (1.6 eV off, no better than no change), and oxynitrides, the interface's own dipole and the other properties are unchecked.", "properties": {"barrier for holes": {"bar": "missed, with an error in a change of 0.63 eV, where 0.5 was allowed and predicting no change gives 1.03", "least_change_taken_as_resolved": "0.65 eV"}}, "failed": {"barrier for electrons": "an error in a change of 1.63 eV, against a bar of 0.50 and 1.60 for predicting no change"}}, "known_limit": "Against 12 measured cases on GaN and SiC, ten of this method's conduction edges were within about 0.8 eV, as often high as low. MgO's was about 3 eV too low, and that of an oxide of Al and Ti 1.5 eV too high. So a change in the barrier for electrons between insulators was no better than predicting none.", "caveats": ["By our own rule, a cell is partly crystallised if its cations' strongest Bragg peak is over half a perfect crystal's. Glassy ones have 0.15 to 0.4 of it, and some lie between.", "The hybrid's gaps of these glasses can miss those of real films by about 2 eV either way. Silica's is 9.9 eV against a measured 8.9 (Afanas'ev and Stesmans, 2000), and MgO's barriers on GaN are 2.3 eV for holes and 0.1 for electrons, against a measured 1.2 and 2.8 (Supardan and colleagues, 2019)."], "against_photoemission": "This very pair wasn't compared. In the check's TiO₂ on GaN, the insulator's conduction edge over the channel's valence edge is 0.53 eV above one group's measured value, and the barrier for holes is 0.34 eV above one group's measured value. This design may miss by another amount.", "quench_ps": 13.8, "partly_crystallised": false, "strongest_bragg_peak_of_the_cations": 0.253, "barriers_ev": {"electrons": 0.423, "holes": 0.907}, "r2scan_gap_at_one_k_point_ev": 2.196, "largest_force_left_ev_angstrom": 0.103, "structure_from_learned_potential": {"lattice_angstrom": [[9.567, 5.524, 0.0], [-9.567, 5.524, 0.0], [0.0, 0.0, 46.818]], "sites_fractional": [["Ga", 0.9998, 0.5031, 0.5988], ["Ga", 0.1634, 0.833, 0.6004], ["Ga", 0.9975, 0.0002, 0.5997], ["Ga", 0.1649, 0.3338, 0.599], ["Ga", 0.332, 0.6668, 0.5979], ["Ga", 0.3299, 0.1662, 0.6021], ["Ga", 0.4974, 0.498, 0.5971], ["Ga", 0.6646, 0.8355, 0.5983], ["Ga", 0.497, 0.0044, 0.6014], ["Ga", 0.6626, 0.3336, 0.6016], ["Ga", 0.8277, 0.6654, 0.5997], ["Ga", 0.8293, 0.1665, 0.5988], ["N", 0.1655, 0.668, 0.5852], ["N", 0.3285, 0.0009, 0.5865], ["N", 0.1652, 0.1667, 0.5866], ["N", 0.3302, 0.4989, 0.5849], ["N", 0.4975, 0.8371, 0.5862], ["N", 0.496, 0.3291, 0.5858], ["N", 0.6627, 0.6679, 0.5849], ["N", 0.8336, 0.0025, 0.585], ["N", 0.6649, 0.1697, 0.5862], ["N", 0.8304, 0.4988, 0.5864], ["N", 0.995, 0.8326, 0.5866], ["N", 0.9984, 0.3343, 0.586], ["Ga", 0.1664, 0.6672, 0.5438], ["Ga", 0.3328, 0.0004, 0.5448], ["Ga", 0.1672, 0.1665, 0.5444], ["Ga", 0.3328, 0.4997, 0.5434], ["Ga", 0.4999, 0.8346, 0.5442], ["Ga", 0.4994, 0.3316, 0.5442], ["Ga", 0.6665, 0.6671, 0.5436], ["Ga", 0.8339, 0.0006, 0.5437], ["Ga", 0.6661, 0.1672, 0.5445], ["Ga", 0.8323, 0.4992, 0.5444], ["Ga", 0.9995, 0.8332, 0.5444], ["Ga", 0.9998, 0.3334, 0.544], ["N", 0.0, 0.5, 0.5301], ["N", 0.1667, 0.8333, 0.5301], ["N", 0.0, 0.0, 0.5301], ["N", 0.1667, 0.3333, 0.5301], ["N", 0.3333, 0.6667, 0.5301], ["N", 0.3333, 0.1667, 0.5301], ["N", 0.5, 0.5, 0.5301], ["N", 0.6667, 0.8333, 0.5301], ["N", 0.5, 0.0, 0.5301], ["N", 0.6667, 0.3333, 0.5301], ["N", 0.8333, 0.6667, 0.5301], ["N", 0.8333, 0.1667, 0.5301], ["Ga", 0.0, 0.5, 0.4883], ["Ga", 0.1667, 0.8333, 0.4883], ["Ga", 0.0, 0.0, 0.4883], ["Ga", 0.1667, 0.3333, 0.4883], ["Ga", 0.3333, 0.6667, 0.4883], ["Ga", 0.3333, 0.1667, 0.4883], ["Ga", 0.5, 0.5, 0.4883], ["Ga", 0.6667, 0.8333, 0.4883], ["Ga", 0.5, 0.0, 0.4883], ["Ga", 0.6667, 0.3333, 0.4883], ["Ga", 0.8333, 0.6667, 0.4883], ["Ga", 0.8333, 0.1667, 0.4883], ["N", 0.1667, 0.6667, 0.4747], ["N", 0.3333, 1.0, 0.4747], ["N", 0.1667, 0.1667, 0.4747], ["N", 0.3333, 0.5, 0.4747], ["N", 0.5, 0.8333, 0.4747], ["N", 0.5, 0.3333, 0.4747], ["N", 0.6667, 0.6667, 0.4747], ["N", 0.8333, 1.0, 0.4747], ["N", 0.6667, 0.1667, 0.4747], ["N", 0.8333, 0.5, 0.4747], ["N", 0.0, 0.8333, 0.4747], ["N", 1.0, 0.3333, 0.4747], ["Ga", 0.1667, 0.6667, 0.4329], ["Ga", 0.3333, 1.0, 0.4329], ["Ga", 0.1667, 0.1667, 0.4329], ["Ga", 0.3333, 0.5, 0.4329], ["Ga", 0.5, 0.8333, 0.4329], ["Ga", 0.5, 0.3333, 0.4329], ["Ga", 0.6667, 0.6667, 0.4329], ["Ga", 0.8333, 1.0, 0.4329], ["Ga", 0.6667, 0.1667, 0.4329], ["Ga", 0.8333, 0.5, 0.4329], ["Ga", 0.0, 0.8333, 0.4329], ["Ga", 1.0, 0.3333, 0.4329], ["N", 0.0, 0.5, 0.4192], ["N", 0.1667, 0.8333, 0.4192], ["N", 0.0, 0.0, 0.4192], ["N", 0.1667, 0.3333, 0.4192], ["N", 0.3333, 0.6667, 0.4192], ["N", 0.3333, 0.1667, 0.4192], ["N", 0.5, 0.5, 0.4192], ["N", 0.6667, 0.8333, 0.4192], ["N", 0.5, 0.0, 0.4192], ["N", 0.6667, 0.3333, 0.4192], ["N", 0.8333, 0.6667, 0.4192], ["N", 0.8333, 0.1667, 0.4192], ["Ga", 0.0, 0.5, 0.3774], ["Ga", 0.1667, 0.8333, 0.3774], ["Ga", 0.0, 0.0, 0.3774], ["Ga", 0.1667, 0.3333, 0.3774], ["Ga", 0.3333, 0.6667, 0.3774], ["Ga", 0.3333, 0.1667, 0.3774], ["Ga", 0.5, 0.5, 0.3774], ["Ga", 0.6667, 0.8333, 0.3774], ["Ga", 0.5, 0.0, 0.3774], ["Ga", 0.6667, 0.3333, 0.3774], ["Ga", 0.8333, 0.6667, 0.3774], ["Ga", 0.8333, 0.1667, 0.3774], ["N", 0.1667, 0.6667, 0.3637], ["N", 0.3333, 1.0, 0.3637], ["N", 0.1667, 0.1667, 0.3637], ["N", 0.3333, 0.5, 0.3637], ["N", 0.5, 0.8333, 0.3637], ["N", 0.5, 0.3333, 0.3637], ["N", 0.6667, 0.6667, 0.3637], ["N", 0.8333, 1.0, 0.3637], ["N", 0.6667, 0.1667, 0.3637], ["N", 0.8333, 0.5, 0.3637], ["N", 0.0, 0.8333, 0.3637], ["N", 1.0, 0.3333, 0.3637], ["H", 0.3333, 1.0, 0.3419], ["H", 0.1667, 0.1667, 0.3419], ["H", 0.3333, 0.5, 0.3419], ["H", 0.5, 0.8333, 0.3419], ["H", 0.6667, 0.6667, 0.3419], ["H", 0.6667, 0.1667, 0.3419], ["H", 0.8333, 0.5, 0.3419], ["H", 0.0, 0.8333, 0.3419], ["H", 1.0, 0.3333, 0.3419], ["Ga", 0.0028, 0.5013, 0.9997], ["Ga", 0.1709, 0.8356, 0.9997], ["Ga", 0.0045, 0.0029, 0.9994], ["Ga", 0.1706, 0.329, 0.9955], ["Ga", 0.334, 0.6675, 0.0004], ["Ga", 0.3375, 0.1664, 0.0009], ["Ga", 0.5017, 0.504, 0.0007], ["Ga", 0.6719, 0.8339, 0.0016], ["Ga", 0.5013, 0.001, 0.0009], ["Ga", 0.6687, 0.3305, 0.0004], ["Ga", 0.8331, 0.6635, 0.0022], ["Ga", 0.833, 0.1648, 1.0], ["N", 0.1675, 0.6676, 0.0139], ["N", 0.3351, 0.9987, 0.015], ["N", 0.1714, 0.169, 0.0134], ["N", 0.3308, 0.4975, 0.0129], ["N", 0.503, 0.8336, 0.0132], ["N", 0.5044, 0.3374, 0.013], ["N", 0.6678, 0.6664, 0.0154], ["N", 0.8373, 0.0018, 0.0143], ["N", 0.6684, 0.1654, 0.0147], ["N", 0.8354, 0.4969, 0.0144], ["N", 0.0018, 0.8335, 0.0128], ["N", 0.0043, 0.3325, 0.0112], ["Ga", 0.1666, 0.667, 0.0553], ["Ga", 0.3334, 0.9996, 0.0559], ["Ga", 0.1673, 0.1678, 0.0549], ["Ga", 0.3321, 0.4988, 0.0548], ["Ga", 0.5003, 0.8334, 0.0553], ["Ga", 0.5009, 0.3341, 0.0552], ["Ga", 0.6665, 0.6665, 0.0562], ["Ga", 0.8343, 0.0005, 0.0555], ["Ga", 0.6671, 0.1665, 0.0558], ["Ga", 0.8337, 0.4991, 0.0557], ["Ga", 0.0008, 0.834, 0.055], ["Ga", 0.0014, 0.3332, 0.0542], ["N", 0.0, 0.5, 0.0691], ["N", 0.1667, 0.8333, 0.0691], ["N", 0.0, 0.0, 0.0691], ["N", 0.1667, 0.3333, 0.0691], ["N", 0.3333, 0.6667, 0.0691], ["N", 0.3333, 0.1667, 0.0691], ["N", 0.5, 0.5, 0.0691], ["N", 0.6667, 0.8333, 0.0691], ["N", 0.5, 0.0, 0.0691], ["N", 0.6667, 0.3333, 0.0691], ["N", 0.8333, 0.6667, 0.0691], ["N", 0.8333, 0.1667, 0.0691], ["Ga", 0.0, 0.5, 0.1109], ["Ga", 0.1667, 0.8333, 0.1109], ["Ga", 0.0, 0.0, 0.1109], ["Ga", 0.1667, 0.3333, 0.1109], ["Ga", 0.3333, 0.6667, 0.1109], ["Ga", 0.3333, 0.1667, 0.1109], ["Ga", 0.5, 0.5, 0.1109], ["Ga", 0.6667, 0.8333, 0.1109], ["Ga", 0.5, 0.0, 0.1109], ["Ga", 0.6667, 0.3333, 0.1109], ["Ga", 0.8333, 0.6667, 0.1109], ["Ga", 0.8333, 0.1667, 0.1109], ["N", 0.1667, 0.6667, 0.1246], ["N", 0.3333, 1.0, 0.1246], ["N", 0.1667, 0.1667, 0.1246], ["N", 0.3333, 0.5, 0.1246], ["N", 0.5, 0.8333, 0.1246], ["N", 0.5, 0.3333, 0.1246], ["N", 0.6667, 0.6667, 0.1246], ["N", 0.8333, 1.0, 0.1246], ["N", 0.6667, 0.1667, 0.1246], ["N", 0.8333, 0.5, 0.1246], ["N", 0.0, 0.8333, 0.1246], ["N", 1.0, 0.3333, 0.1246], ["Ga", 0.1667, 0.6667, 0.1664], ["Ga", 0.3333, 1.0, 0.1664], ["Ga", 0.1667, 0.1667, 0.1664], ["Ga", 0.3333, 0.5, 0.1664], ["Ga", 0.5, 0.8333, 0.1664], ["Ga", 0.5, 0.3333, 0.1664], ["Ga", 0.6667, 0.6667, 0.1664], ["Ga", 0.8333, 1.0, 0.1664], ["Ga", 0.6667, 0.1667, 0.1664], ["Ga", 0.8333, 0.5, 0.1664], ["Ga", 0.0, 0.8333, 0.1664], ["Ga", 1.0, 0.3333, 0.1664], ["N", 0.0, 0.5, 0.1801], ["N", 0.1667, 0.8333, 0.1801], ["N", 0.0, 0.0, 0.1801], ["N", 0.1667, 0.3333, 0.1801], ["N", 0.3333, 0.6667, 0.1801], ["N", 0.3333, 0.1667, 0.1801], ["N", 0.5, 0.5, 0.1801], ["N", 0.6667, 0.8333, 0.1801], ["N", 0.5, 0.0, 0.1801], ["N", 0.6667, 0.3333, 0.1801], ["N", 0.8333, 0.6667, 0.1801], ["N", 0.8333, 0.1667, 0.1801], ["Ga", 0.0, 0.5, 0.2219], ["Ga", 0.1667, 0.8333, 0.2219], ["Ga", 0.0, 0.0, 0.2219], ["Ga", 0.1667, 0.3333, 0.2219], ["Ga", 0.3333, 0.6667, 0.2219], ["Ga", 0.3333, 0.1667, 0.2219], ["Ga", 0.5, 0.5, 0.2219], ["Ga", 0.6667, 0.8333, 0.2219], ["Ga", 0.5, 0.0, 0.2219], ["Ga", 0.6667, 0.3333, 0.2219], ["Ga", 0.8333, 0.6667, 0.2219], ["Ga", 0.8333, 0.1667, 0.2219], ["N", 0.1667, 0.6667, 0.2356], ["N", 0.3333, 1.0, 0.2356], ["N", 0.1667, 0.1667, 0.2356], ["N", 0.3333, 0.5, 0.2356], ["N", 0.5, 0.8333, 0.2356], ["N", 0.5, 0.3333, 0.2356], ["N", 0.6667, 0.6667, 0.2356], ["N", 0.8333, 1.0, 0.2356], ["N", 0.6667, 0.1667, 0.2356], ["N", 0.8333, 0.5, 0.2356], ["N", 0.0, 0.8333, 0.2356], ["N", 1.0, 0.3333, 0.2356], ["H", 0.3333, 1.0, 0.2574], ["H", 0.1667, 0.1667, 0.2574], ["H", 0.3333, 0.5, 0.2574], ["H", 0.5, 0.8333, 0.2574], ["H", 0.6667, 0.6667, 0.2574], ["H", 0.6667, 0.1667, 0.2574], ["H", 0.8333, 0.5, 0.2574], ["H", 0.0, 0.8333, 0.2574], ["H", 1.0, 0.3333, 0.2574], ["O", 0.4968, 0.0255, 0.6395], ["O", 0.7669, 0.5786, 0.6936], ["O", 0.7964, 0.9039, 0.6915], ["Sn", 0.9838, 0.3355, 0.6616], ["O", 0.003, 0.9167, 0.8714], ["O", 0.2301, 0.0635, 0.9145], ["Ti", 0.9293, 0.0151, 0.7248], ["Sn", 0.8534, 0.0007, 0.9385], ["O", 0.1748, 0.5027, 0.6827], ["Ti", 0.6467, 0.509, 0.6607], ["O", 0.8497, 0.36, 0.6877], ["O", 0.7929, 0.6207, 0.9639], ["Sn", 0.1662, 0.6806, 0.934], ["Sn", 0.1859, 0.2145, 0.9162], ["O", 0.7104, 0.617, 0.8628], ["O", 0.4266, 0.4431, 0.8539], ["O", 0.8424, 0.1118, 0.7357], ["Sn", 0.3443, 0.5308, 0.935], ["Ti", 0.8755, 0.5352, 0.7139], ["Ti", 0.3966, 0.9401, 0.8778], ["O", 0.1412, 0.8115, 0.6388], ["O", 0.5461, 0.6074, 0.6813], ["O", 0.1067, 0.0483, 0.7035], ["Sn", 0.8716, 0.3116, 0.8205], ["O", 0.5422, 0.325, 0.8822], ["Sn", 0.8023, 0.5767, 0.8279], ["O", 0.002, 0.526, 0.9603], ["O", 0.5398, 0.6554, 0.9089], ["O", 0.6926, 0.8676, 0.6367], ["O", 0.1978, 0.8474, 0.9603], ["O", 0.9131, 0.1985, 0.8482], ["Ti", 0.4374, 0.3757, 0.7169], ["O", 0.9848, 0.1762, 0.6829], ["Sn", 0.4943, 0.1597, 0.6661], ["O", 0.4304, 0.9466, 0.8006], ["O", 0.507, 0.5506, 0.9618], ["O", 0.1696, 0.2249, 0.8719], ["O", 0.2933, 0.7296, 0.7366], ["O", 0.221, 0.4336, 0.7463], ["O", 0.7764, 0.9339, 0.8666], ["O", 0.3161, 0.1622, 0.6428], ["O", 0.9802, 0.1232, 0.9069], ["O", 0.3515, 0.2197, 0.7377], ["O", 0.5078, 0.0953, 0.9094], ["O", 0.3717, 0.3914, 0.912], ["Ti", 0.6531, 0.1344, 0.9375], ["Ti", 0.642, 0.7218, 0.7157], ["Sn", 0.2785, 0.2618, 0.834], ["O", 0.2974, 0.347, 0.689], ["O", 0.6799, 0.9857, 0.9174], ["O", 0.9786, 0.6481, 0.915], ["Ti", 0.5106, 0.1145, 0.8152], ["O", 0.3161, 0.6435, 0.6373], ["Sn", 0.1746, 0.6853, 0.6613], ["O", 0.3941, 0.9824, 0.7439], ["O", 0.2017, 0.339, 0.9553], ["O", 0.5573, 0.0999, 0.8543], ["O", 0.0527, 0.6376, 0.6988], ["O", 0.2824, 0.3874, 0.8049], ["O", 0.9047, 0.4979, 0.8027], ["O", 0.8054, 0.1358, 0.9605], ["Sn", 0.9618, 0.8177, 0.7668], ["Ti", 0.3326, 0.0202, 0.9372], ["O", 0.8392, 0.1675, 0.6388], ["O", 0.7772, 0.38, 0.8509], ["Ti", 0.5288, 0.4848, 0.8836], ["O", 0.018, 0.0371, 0.9612], ["O", 0.7755, 0.626, 0.6372], ["O", 0.886, 0.7719, 0.8084], ["O", 0.9963, 0.016, 0.6403], ["Sn", 0.3537, 0.5133, 0.6614], ["O", 0.9755, 0.6817, 0.853], ["Ti", 0.4437, 0.8971, 0.713], ["O", 0.3351, 0.0286, 0.6927], ["Ti", 0.6527, 0.2582, 0.8783], ["O", 0.9528, 0.428, 0.7379], ["O", 0.6973, 0.3435, 0.7384], ["O", 0.533, 0.3349, 0.6892], ["O", 0.165, 0.3335, 0.64], ["O", 0.7105, 0.8289, 0.9631], ["O", 0.6904, 0.3115, 0.9616], ["Sn", 0.7689, 0.2253, 0.7207], ["O", 0.8073, 0.816, 0.9157], ["O", 0.2035, 0.5488, 0.9123], ["O", 0.7041, 0.5436, 0.9151], ["O", 0.0167, 0.5042, 0.6389], ["O", 0.8716, 0.6094, 0.752], ["Ti", 0.6763, 0.6643, 0.941], ["O", 0.2938, 0.8541, 0.911], ["Sn", 0.0841, 0.8834, 0.8342], ["Ti", 0.1885, 0.4495, 0.7844], ["O", 0.0886, 0.0741, 0.8288], ["O", 0.5092, 0.0234, 0.9614], ["O", 0.4793, 0.4764, 0.6362], ["O", 0.351, 0.7933, 0.6835], ["O", 0.3201, 0.667, 0.9612], ["O", 0.5564, 0.8197, 0.7223], ["O", 0.6623, 0.4798, 0.7961], ["Ti", 0.2548, 0.0317, 0.7256], ["O", 0.8085, 0.8139, 0.7386], ["O", 0.2657, 0.921, 0.8539], ["O", 0.3992, 0.1872, 0.8203], ["O", 0.544, 0.5469, 0.7342], ["O", 0.0201, 0.0192, 0.7571], ["O", 0.6355, 0.3386, 0.6412], ["Ti", 0.9726, 0.0842, 0.8621], ["O", 0.4798, 0.8347, 0.8732], ["O", 0.7676, 0.3028, 0.9117], ["O", 0.0105, 0.3232, 0.7937], ["O", 0.138, 0.8569, 0.795], ["O", 0.1295, 0.8553, 0.742], ["O", 0.5968, 0.0879, 0.6983], ["Sn", 0.1516, 0.5397, 0.7248], ["Ti", 0.6328, 0.847, 0.8894], ["Sn", 0.8884, 0.7259, 0.8879], ["O", 0.6896, 0.2332, 0.7978], ["Sn", 0.8237, 0.4793, 0.9373], ["O", 0.3528, 0.1486, 0.963], ["Ti", 0.8288, 0.9933, 0.6577], ["Sn", 0.1594, 0.1624, 0.667], ["O", 0.222, 0.6282, 0.7895], ["Ti", 0.7655, 0.439, 0.7733], ["Sn", 0.275, 0.8194, 0.7732]]}, "structure_after_r2scan": {"lattice_angstrom": [[9.567, 5.524, 0.0], [-9.567, 5.524, 0.0], [0.0, 0.0, 46.818]], "sites_fractional": [["Ga", 0.0015, 0.5014, 0.599], ["Ga", 0.1652, 0.8313, 0.6004], ["Ga", 0.9993, 0.9993, 0.5993], ["Ga", 0.1663, 0.3325, 0.599], ["Ga", 0.3337, 0.6655, 0.5982], ["Ga", 0.3311, 0.1654, 0.6015], ["Ga", 0.499, 0.4967, 0.597], ["Ga", 0.6663, 0.8345, 0.5981], ["Ga", 0.4984, 0.0034, 0.6009], ["Ga", 0.6641, 0.3325, 0.601], ["Ga", 0.8289, 0.6639, 0.5994], ["Ga", 0.8311, 0.1651, 0.5987], ["N", 0.1672, 0.6663, 0.5852], ["N", 0.3297, 0.9997, 0.5864], ["N", 0.1664, 0.166, 0.5863], ["N", 0.3316, 0.4978, 0.5849], ["N", 0.4989, 0.8357, 0.5862], ["N", 0.4975, 0.3282, 0.5854], ["N", 0.6641, 0.6667, 0.5848], ["N", 0.8351, 0.0014, 0.5848], ["N", 0.6669, 0.1686, 0.586], ["N", 0.8326, 0.4979, 0.5863], ["N", 0.9969, 0.8314, 0.5866], ["N", 1.0, 0.3331, 0.5859], ["Ga", 0.1667, 0.667, 0.5438], ["Ga", 0.3329, 0.0003, 0.5447], ["Ga", 0.1673, 0.1665, 0.5443], ["Ga", 0.3329, 0.4997, 0.5435], ["Ga", 0.4999, 0.8344, 0.5442], ["Ga", 0.4995, 0.3315, 0.544], ["Ga", 0.6667, 0.667, 0.5435], ["Ga", 0.8341, 0.0006, 0.5436], ["Ga", 0.6665, 0.1672, 0.5444], ["Ga", 0.8328, 0.4992, 0.5444], ["Ga", 0.9997, 0.833, 0.5444], ["Ga", 0.0, 0.3333, 0.544], ["N", 0.0, 0.5, 0.5301], ["N", 0.1667, 0.8333, 0.5301], ["N", 0.0, 0.0, 0.5301], ["N", 0.1667, 0.3333, 0.5301], ["N", 0.3333, 0.6667, 0.5301], ["N", 0.3333, 0.1667, 0.5301], ["N", 0.5, 0.5, 0.5301], ["N", 0.6667, 0.8333, 0.5301], ["N", 0.5, 0.0, 0.5301], ["N", 0.6667, 0.3333, 0.5301], ["N", 0.8333, 0.6667, 0.5301], ["N", 0.8333, 0.1667, 0.5301], ["Ga", 0.0, 0.5, 0.4883], ["Ga", 0.1667, 0.8333, 0.4883], ["Ga", 0.0, 0.0, 0.4883], ["Ga", 0.1667, 0.3333, 0.4883], ["Ga", 0.3333, 0.6667, 0.4883], ["Ga", 0.3333, 0.1667, 0.4883], ["Ga", 0.5, 0.5, 0.4883], ["Ga", 0.6667, 0.8333, 0.4883], ["Ga", 0.5, 0.0, 0.4883], ["Ga", 0.6667, 0.3333, 0.4883], ["Ga", 0.8333, 0.6667, 0.4883], ["Ga", 0.8333, 0.1667, 0.4883], ["N", 0.1667, 0.6667, 0.4747], ["N", 0.3333, 1.0, 0.4747], ["N", 0.1667, 0.1667, 0.4747], ["N", 0.3333, 0.5, 0.4747], ["N", 0.5, 0.8333, 0.4747], ["N", 0.5, 0.3333, 0.4747], ["N", 0.6667, 0.6667, 0.4747], ["N", 0.8333, 1.0, 0.4747], ["N", 0.6667, 0.1667, 0.4747], ["N", 0.8333, 0.5, 0.4747], ["N", 0.0, 0.8333, 0.4747], ["N", 1.0, 0.3333, 0.4747], ["Ga", 0.1667, 0.6667, 0.4329], ["Ga", 0.3333, 1.0, 0.4329], ["Ga", 0.1667, 0.1667, 0.4329], ["Ga", 0.3333, 0.5, 0.4329], ["Ga", 0.5, 0.8333, 0.4329], ["Ga", 0.5, 0.3333, 0.4329], ["Ga", 0.6667, 0.6667, 0.4329], ["Ga", 0.8333, 1.0, 0.4329], ["Ga", 0.6667, 0.1667, 0.4329], ["Ga", 0.8333, 0.5, 0.4329], ["Ga", 0.0, 0.8333, 0.4329], ["Ga", 1.0, 0.3333, 0.4329], ["N", 0.0, 0.5, 0.4192], ["N", 0.1667, 0.8333, 0.4192], ["N", 0.0, 0.0, 0.4192], ["N", 0.1667, 0.3333, 0.4192], ["N", 0.3333, 0.6667, 0.4192], ["N", 0.3333, 0.1667, 0.4192], ["N", 0.5, 0.5, 0.4192], ["N", 0.6667, 0.8333, 0.4192], ["N", 0.5, 0.0, 0.4192], ["N", 0.6667, 0.3333, 0.4192], ["N", 0.8333, 0.6667, 0.4192], ["N", 0.8333, 0.1667, 0.4192], ["Ga", 0.0, 0.5, 0.3774], ["Ga", 0.1667, 0.8333, 0.3774], ["Ga", 0.0, 0.0, 0.3774], ["Ga", 0.1667, 0.3333, 0.3774], ["Ga", 0.3333, 0.6667, 0.3774], ["Ga", 0.3333, 0.1667, 0.3774], ["Ga", 0.5, 0.5, 0.3774], ["Ga", 0.6667, 0.8333, 0.3774], ["Ga", 0.5, 0.0, 0.3774], ["Ga", 0.6667, 0.3333, 0.3774], ["Ga", 0.8333, 0.6667, 0.3774], ["Ga", 0.8333, 0.1667, 0.3774], ["N", 0.1667, 0.6667, 0.3637], ["N", 0.3333, 1.0, 0.3637], ["N", 0.1667, 0.1667, 0.3637], ["N", 0.3333, 0.5, 0.3637], ["N", 0.5, 0.8333, 0.3637], ["N", 0.5, 0.3333, 0.3637], ["N", 0.6667, 0.6667, 0.3637], ["N", 0.8333, 1.0, 0.3637], ["N", 0.6667, 0.1667, 0.3637], ["N", 0.8333, 0.5, 0.3637], ["N", 0.0, 0.8333, 0.3637], ["N", 1.0, 0.3333, 0.3637], ["H", 0.3333, 1.0, 0.3419], ["H", 0.1667, 0.1667, 0.3419], ["H", 0.3333, 0.5, 0.3419], ["H", 0.5, 0.8333, 0.3419], ["H", 0.6667, 0.6667, 0.3419], ["H", 0.6667, 0.1667, 0.3419], ["H", 0.8333, 0.5, 0.3419], ["H", 0.0, 0.8333, 0.3419], ["H", 1.0, 0.3333, 0.3419], ["Ga", 0.0018, 0.5022, 0.9996], ["Ga", 0.1697, 0.8362, 0.9995], ["Ga", 0.0037, 0.0039, 0.9991], ["Ga", 0.1694, 0.3299, 0.9957], ["Ga", 0.3327, 0.6679, 0.0002], ["Ga", 0.3359, 0.1668, 0.0005], ["Ga", 0.5, 0.5041, 0.0006], ["Ga", 0.6707, 0.8344, 0.0015], ["Ga", 0.5001, 0.002, 0.0007], ["Ga", 0.6679, 0.3313, 0.0005], ["Ga", 0.8318, 0.6639, 0.0019], ["Ga", 0.8316, 0.1654, 0.9999], ["N", 0.1666, 0.6683, 0.0137], ["N", 0.3342, 0.9997, 0.0147], ["N", 0.1701, 0.1695, 0.0132], ["N", 0.3299, 0.4983, 0.0129], ["N", 0.5019, 0.8345, 0.013], ["N", 0.5031, 0.3374, 0.0129], ["N", 0.6667, 0.6668, 0.0151], ["N", 0.8365, 0.0024, 0.0141], ["N", 0.6675, 0.1661, 0.0145], ["N", 0.8346, 0.4979, 0.0142], ["N", 0.0007, 0.8342, 0.0126], ["N", 0.0032, 0.3333, 0.0111], ["Ga", 0.1664, 0.6671, 0.0553], ["Ga", 0.3333, 0.9998, 0.0557], ["Ga", 0.1671, 0.1678, 0.0549], ["Ga", 0.3319, 0.4989, 0.0548], ["Ga", 0.5002, 0.8336, 0.0552], ["Ga", 0.5005, 0.334, 0.0551], ["Ga", 0.6664, 0.6665, 0.0561], ["Ga", 0.8342, 0.0007, 0.0555], ["Ga", 0.6669, 0.1665, 0.0557], ["Ga", 0.8336, 0.4994, 0.0557], ["Ga", 0.0006, 0.8341, 0.055], ["Ga", 0.0013, 0.3334, 0.0542], ["N", 0.0, 0.5, 0.0691], ["N", 0.1667, 0.8333, 0.0691], ["N", 0.0, 0.0, 0.0691], ["N", 0.1667, 0.3333, 0.0691], ["N", 0.3333, 0.6667, 0.0691], ["N", 0.3333, 0.1667, 0.0691], ["N", 0.5, 0.5, 0.0691], ["N", 0.6667, 0.8333, 0.0691], ["N", 0.5, 0.0, 0.0691], ["N", 0.6667, 0.3333, 0.0691], ["N", 0.8333, 0.6667, 0.0691], ["N", 0.8333, 0.1667, 0.0691], ["Ga", 0.0, 0.5, 0.1109], ["Ga", 0.1667, 0.8333, 0.1109], ["Ga", 0.0, 0.0, 0.1109], ["Ga", 0.1667, 0.3333, 0.1109], ["Ga", 0.3333, 0.6667, 0.1109], ["Ga", 0.3333, 0.1667, 0.1109], ["Ga", 0.5, 0.5, 0.1109], ["Ga", 0.6667, 0.8333, 0.1109], ["Ga", 0.5, 0.0, 0.1109], ["Ga", 0.6667, 0.3333, 0.1109], ["Ga", 0.8333, 0.6667, 0.1109], ["Ga", 0.8333, 0.1667, 0.1109], ["N", 0.1667, 0.6667, 0.1246], ["N", 0.3333, 1.0, 0.1246], ["N", 0.1667, 0.1667, 0.1246], ["N", 0.3333, 0.5, 0.1246], ["N", 0.5, 0.8333, 0.1246], ["N", 0.5, 0.3333, 0.1246], ["N", 0.6667, 0.6667, 0.1246], ["N", 0.8333, 1.0, 0.1246], ["N", 0.6667, 0.1667, 0.1246], ["N", 0.8333, 0.5, 0.1246], ["N", 0.0, 0.8333, 0.1246], ["N", 1.0, 0.3333, 0.1246], ["Ga", 0.1667, 0.6667, 0.1664], ["Ga", 0.3333, 1.0, 0.1664], ["Ga", 0.1667, 0.1667, 0.1664], ["Ga", 0.3333, 0.5, 0.1664], ["Ga", 0.5, 0.8333, 0.1664], ["Ga", 0.5, 0.3333, 0.1664], ["Ga", 0.6667, 0.6667, 0.1664], ["Ga", 0.8333, 1.0, 0.1664], ["Ga", 0.6667, 0.1667, 0.1664], ["Ga", 0.8333, 0.5, 0.1664], ["Ga", 0.0, 0.8333, 0.1664], ["Ga", 1.0, 0.3333, 0.1664], ["N", 0.0, 0.5, 0.1801], ["N", 0.1667, 0.8333, 0.1801], ["N", 0.0, 0.0, 0.1801], ["N", 0.1667, 0.3333, 0.1801], ["N", 0.3333, 0.6667, 0.1801], ["N", 0.3333, 0.1667, 0.1801], ["N", 0.5, 0.5, 0.1801], ["N", 0.6667, 0.8333, 0.1801], ["N", 0.5, 0.0, 0.1801], ["N", 0.6667, 0.3333, 0.1801], ["N", 0.8333, 0.6667, 0.1801], ["N", 0.8333, 0.1667, 0.1801], ["Ga", 0.0, 0.5, 0.2219], ["Ga", 0.1667, 0.8333, 0.2219], ["Ga", 0.0, 0.0, 0.2219], ["Ga", 0.1667, 0.3333, 0.2219], ["Ga", 0.3333, 0.6667, 0.2219], ["Ga", 0.3333, 0.1667, 0.2219], ["Ga", 0.5, 0.5, 0.2219], ["Ga", 0.6667, 0.8333, 0.2219], ["Ga", 0.5, 0.0, 0.2219], ["Ga", 0.6667, 0.3333, 0.2219], ["Ga", 0.8333, 0.6667, 0.2219], ["Ga", 0.8333, 0.1667, 0.2219], ["N", 0.1667, 0.6667, 0.2356], ["N", 0.3333, 1.0, 0.2356], ["N", 0.1667, 0.1667, 0.2356], ["N", 0.3333, 0.5, 0.2356], ["N", 0.5, 0.8333, 0.2356], ["N", 0.5, 0.3333, 0.2356], ["N", 0.6667, 0.6667, 0.2356], ["N", 0.8333, 1.0, 0.2356], ["N", 0.6667, 0.1667, 0.2356], ["N", 0.8333, 0.5, 0.2356], ["N", 0.0, 0.8333, 0.2356], ["N", 1.0, 0.3333, 0.2356], ["H", 0.3333, 1.0, 0.2574], ["H", 0.1667, 0.1667, 0.2574], ["H", 0.3333, 0.5, 0.2574], ["H", 0.5, 0.8333, 0.2574], ["H", 0.6667, 0.6667, 0.2574], ["H", 0.6667, 0.1667, 0.2574], ["H", 0.8333, 0.5, 0.2574], ["H", 0.0, 0.8333, 0.2574], ["H", 1.0, 0.3333, 0.2574], ["O", 0.5039, 0.0259, 0.6389], ["O", 0.7706, 0.5766, 0.6935], ["O", 0.8028, 0.8995, 0.691], ["Sn", 0.9884, 0.3319, 0.6621], ["O", 0.9966, 0.9154, 0.8717], ["O", 0.2313, 0.063, 0.913], ["Ti", 0.9318, 0.0127, 0.7241], ["Sn", 0.8493, 0.0013, 0.9384], ["O", 0.1814, 0.5011, 0.6834], ["Ti", 0.6502, 0.5053, 0.6604], ["O", 0.8484, 0.3528, 0.6865], ["O", 0.7912, 0.6228, 0.9635], ["Sn", 0.1633, 0.6809, 0.9339], ["Sn", 0.1838, 0.2113, 0.9171], ["O", 0.7034, 0.6177, 0.8625], ["O", 0.4211, 0.4461, 0.854], ["O", 0.8382, 0.1041, 0.7347], ["Sn", 0.3391, 0.5295, 0.935], ["Ti", 0.8774, 0.5334, 0.7147], ["Ti", 0.3943, 0.9415, 0.8779], ["O", 0.1477, 0.8083, 0.6387], ["O", 0.5472, 0.5991, 0.6813], ["O", 0.1047, 0.0393, 0.7034], ["Sn", 0.8619, 0.3086, 0.8213], ["O", 0.5342, 0.3253, 0.8814], ["Sn", 0.7951, 0.5779, 0.8278], ["O", 0.9992, 0.527, 0.96], ["O", 0.5347, 0.6556, 0.9093], ["O", 0.6977, 0.8641, 0.6365], ["O", 0.1939, 0.8475, 0.9601], ["O", 0.9097, 0.1997, 0.8486], ["Ti", 0.4441, 0.3732, 0.7161], ["O", 0.9905, 0.1719, 0.6829], ["Sn", 0.4998, 0.1571, 0.6658], ["O", 0.4235, 0.9493, 0.7993], ["O", 0.5033, 0.5486, 0.9615], ["O", 0.166, 0.2242, 0.8727], ["O", 0.3026, 0.7297, 0.7362], ["O", 0.2163, 0.4283, 0.7473], ["O", 0.7708, 0.9343, 0.8664], ["O", 0.3187, 0.161, 0.6419], ["O", 0.9781, 0.1222, 0.9071], ["O", 0.3564, 0.2172, 0.7369], ["O", 0.5065, 0.0976, 0.9092], ["O", 0.3671, 0.3905, 0.9121], ["Ti", 0.6513, 0.1387, 0.9377], ["Ti", 0.6485, 0.7131, 0.7154], ["Sn", 0.2726, 0.2634, 0.8348], ["O", 0.3008, 0.3397, 0.6886], ["O", 0.6775, 0.9902, 0.9171], ["O", 0.9765, 0.6488, 0.9145], ["Ti", 0.5021, 0.1138, 0.8156], ["O", 0.3208, 0.6408, 0.6377], ["Sn", 0.1781, 0.6813, 0.6617], ["O", 0.3961, 0.981, 0.742], ["O", 0.1969, 0.3388, 0.9552], ["O", 0.5524, 0.1001, 0.8543], ["O", 0.056, 0.6341, 0.6989], ["O", 0.2708, 0.3889, 0.8063], ["O", 0.8956, 0.4951, 0.8032], ["O", 0.8021, 0.1366, 0.9603], ["Sn", 0.9626, 0.8168, 0.7672], ["Ti", 0.3296, 0.0195, 0.9374], ["O", 0.8462, 0.1648, 0.6385], ["O", 0.7693, 0.3791, 0.8512], ["Ti", 0.5237, 0.487, 0.8836], ["O", 0.0141, 0.0347, 0.9606], ["O", 0.7782, 0.624, 0.6369], ["O", 0.8808, 0.7712, 0.8081], ["O", 0.0004, 0.0134, 0.6398], ["Sn", 0.3546, 0.5059, 0.6613], ["O", 0.9684, 0.6812, 0.853], ["Ti", 0.4513, 0.8907, 0.7132], ["O", 0.3327, 0.0381, 0.6911], ["Ti", 0.645, 0.2587, 0.8786], ["O", 0.955, 0.4225, 0.7362], ["O", 0.7007, 0.3442, 0.738], ["O", 0.5394, 0.3331, 0.6885], ["O", 0.1687, 0.3313, 0.64], ["O", 0.7048, 0.8293, 0.9627], ["O", 0.6874, 0.3142, 0.9613], ["Sn", 0.7712, 0.2241, 0.7204], ["O", 0.8005, 0.817, 0.9155], ["O", 0.2016, 0.5509, 0.9117], ["O", 0.703, 0.5471, 0.9146], ["O", 0.0226, 0.5009, 0.639], ["O", 0.8725, 0.6055, 0.7524], ["Ti", 0.6711, 0.6653, 0.9412], ["O", 0.294, 0.8554, 0.9116], ["Sn", 0.0789, 0.8838, 0.8347], ["Ti", 0.1747, 0.4447, 0.7847], ["O", 0.0836, 0.0749, 0.8295], ["O", 0.5044, 0.0271, 0.9613], ["O", 0.4828, 0.4742, 0.6359], ["O", 0.3554, 0.8013, 0.6829], ["O", 0.3166, 0.6662, 0.961], ["O", 0.5619, 0.8106, 0.7209], ["O", 0.6547, 0.4807, 0.7958], ["Ti", 0.2591, 0.0316, 0.7249], ["O", 0.8147, 0.8099, 0.7378], ["O", 0.2624, 0.9208, 0.854], ["O", 0.3926, 0.1893, 0.8203], ["O", 0.5512, 0.5409, 0.7343], ["O", 0.02, 0.0167, 0.7569], ["O", 0.6385, 0.3366, 0.6405], ["Ti", 0.9681, 0.0846, 0.8629], ["O", 0.4766, 0.8356, 0.8729], ["O", 0.7638, 0.3059, 0.9117], ["O", 0.9952, 0.3178, 0.7932], ["O", 0.1348, 0.8585, 0.7957], ["O", 0.132, 0.8507, 0.7428], ["O", 0.5976, 0.0855, 0.6981], ["Sn", 0.1557, 0.5401, 0.7255], ["Ti", 0.6293, 0.8493, 0.8896], ["Sn", 0.8813, 0.7245, 0.8881], ["O", 0.6807, 0.2318, 0.7982], ["Sn", 0.8215, 0.482, 0.9372], ["O", 0.3426, 0.1495, 0.9623], ["Ti", 0.8326, 0.99, 0.6576], ["Sn", 0.1634, 0.1545, 0.6671], ["O", 0.2021, 0.6236, 0.7863], ["Ti", 0.758, 0.4361, 0.774], ["Sn", 0.269, 0.8206, 0.7719]]}, "definitions": "The barrier for holes is the channel's valence edge less the insulator's, and that for electrons is the insulator's conduction edge less the channel's. By our own rule, the glass's valence edge passes over one filled level for every 20 anions, which in oxides usually puts it 0.2 to 0.7 eV under the highest, and with nitrogen can put it further. Its conduction edge passes over up to as many empty levels that are spread over fewer than ten atoms.", "run_times": ["r²SCAN and HSE06 on the channel's crystal (4 atoms): 11 s on 16 vCPUs (Intel Xeon).", "melt, quench and vibrations of the glass with PET-MAD, 6 runs (108 atoms): 1,410 to 3,450 s each on 4 vCPUs (AMD EPYC).", "r²SCAN relaxation of the glass in the DFT code, 6 runs (108 atoms): 297 to 1,171 s each on 16 vCPUs (Intel Xeon).", "levels of the glass in the DFT code, once with HSE06 and twice with dielectric-dependent PBE0, 6 runs (108 atoms): 498 to 1,029 s each on 16 vCPUs (Intel Xeon).", "melt and quench of the insulator on the channel with PET-MAD, 10 runs (291 atoms): 561 to 1,327 s each on 16 vCPUs (AMD EPYC, Intel Xeon).", "r²SCAN relaxation of the stack in the DFT code, 10 runs (381 atoms): 349 to 1,211 s each on 16 vCPUs (Intel Xeon)."]}